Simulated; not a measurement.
{"material": "amorphous SiO₂/largely crystalline HfO₂ with an oxide layer of 50% Mo and 50% Zr", "family": "dipole layers between amorphous silica and largely crystalline hafnia", "design": {"dopant": "Zr", "codopant": "Mo", "share": 50}, "added_cations_1e14_per_cm2": {"Mo": 3.63, "Zr": 3.63}, "method": "Learned potentials made this structure. NEP89 quenched the two films, and PET-MAD relaxed them, and then, with every mass set to 25 u, melted the middle of the stack at 5000 K, held it at 3200 K for 4.5 ps, cooled it to 1400 K in 9 ps and then to 100 K, and relaxed it. r²SCAN at 500 eV (PAW, Γ point, dipole correction) then relaxed it for up to 12 steps, towards 0.12 eV/Å. Atoms tagged 0 stayed where the potentials put them, and those tagged 2 moved as one body. The undoped stacks' and crystalline oxides' values were calculated beforehand in the DFT code, with the same PAW files. A threshold shift is the vacuum step of a blank, which is the same stack with a layer of HfO₂, less this stack's.", "check_against_measurements": "This method missed its check: for six elements, differences between mean shifts were 0.32 V off, where 0.25 was allowed and predicting no change gives 0.44. That supports a large change's direction, and not its size. The other quantities are unchecked. No measured shift was compared for Mo. No measured shift was compared for Zr.", "limits": "There is no silicon channel, gate metal or fixed charge, and the layer was put at the interface by hand. The potentials have no explicit long-range electrostatics. PET-MAD's energies favour large dipoles more than r²SCAN's do, so it probably exaggerates differences between layers. The slab's free faces can set its gap. The melt's height is fixed by an assumed volume for each oxide, which the added thickness mostly repeats.", "note": "This is one small glass. Its step scatters from glass to glass by 0.6 to 1.2 V, depending on the layer, so only the mean of many is a prediction. A state's shares are as the DFT code divides it among the atoms, and another division would give other shares.", "zero_of_the_shifts": "The blank only adds HfO₂ to HfO₂, which should shift nothing, yet its vacuum step lies 0.26 ± 0.05 V from that of the stack with no layer, for an unknown cause. So the zero of these shifts is unsure by about that much, and those from the blank were mostly more negative than the measured ones. This layer's mean shift is negative from the blank and positive from the stack with no layer, so the calculation doesn't show which way it moves a threshold.", "threshold_shift_of_all_cells_V": {"mean": -0.153, "standard_error": 0.071, "cells": 123, "mean_from_the_stack_with_no_layer": 0.115}, "r2SCAN": {"vacuum_step_hafnia_less_silica_eV": 0.843, "slab_gap_eV": 2.593, "highest_filled_state_shares": {"Si": 0.0, "O": 0.95, "Hf": 0.05, "Mo": 0.0, "Zr": 0.0}, "lowest_empty_state_shares": {"Si": 0.0, "O": 0.38, "Hf": 0.03, "Mo": 0.53, "Zr": 0.05}, "threshold_shift_V": -1.24, "largest_force_left_eV_per_angstrom": 0.838, "dopants": {"Mo": {"effective_coordination_number": 4.36, "oxygen_bond_angstrom": 1.805, "share_of_its_oxygens_on_Si": 0.0, "share_of_its_oxygens_on_Hf": 0.71}, "Zr": {"effective_coordination_number": 4.83, "oxygen_bond_angstrom": 2.058, "share_of_its_oxygens_on_Si": 0.61, "share_of_its_oxygens_on_Hf": 0.28}}, "Si_O_Si_bridges": 41, "oxygens_on_one_Si": 14, "O_O_bonds": 0}, "structure_from_the_learned_potentials": {"cell_angstrom": [10.5, 10.5, 31.0], "elements": "Si O O Si Si Si Si O O Si Si O Si O O O O O O Si O O Si O O O O Si O Si O Si O O O O O O Si O O O Si O Si O Si Si O Si O Si Si O O Si O O O O O O O Si O Si O O O O O O O O O O Hf O O O O O O Hf Hf O Hf Hf Hf Hf O Hf O O Hf Hf Hf O O O O O O Hf Hf O O O O O O O Hf O O Hf O O O O O Hf O Hf O O O O O O O Hf O Hf O Hf Hf O O O Hf O Hf Hf O O Mo O O Mo O O O O Zr O Zr Mo O Mo O O O O O O O O Zr O Zr O", "tags": "1110011111001010100011011001101010001010101110000111001010011011011101011112112112111111121112112111212211211121221112212111221212211211211122111111111111111111111111111111", "positions_angstrom": [[10.306, 10.264, 13.978], [4.434, 4.489, 10.56], [3.472, 8.244, 11.781], [3.596, 3.694, 6.649], [5.059, 10.08, 8.469], [9.497, 5.741, 12.523], [2.902, 6.786, 12.226], [8.082, 1.007, 11.216], [7.718, 2.453, 13.348], [0.884, 6.859, 14.603], [6.963, 6.134, 8.236], [6.933, 4.547, 8.527], [9.099, 10.218, 11.019], [4.485, 0.013, 5.259], [6.515, 4.956, 14.219], [4.47, 0.942, 7.773], [1.321, 9.692, 13.953], [0.477, 1.61, 7.916], [4.698, 9.013, 7.321], [1.615, 8.083, 7.108], [2.627, 3.754, 12.295], [10.431, 5.971, 9.318], [4.222, 6.594, 6.602], [10.436, 4.767, 11.492], [8.117, 3.601, 10.735], [10.227, 4.294, 7.258], [6.672, 10.283, 8.636], [4.796, 9.084, 11.414], [0.675, 2.166, 11.51], [5.058, 1.201, 6.256], [9.143, 4.441, 13.446], [3.952, 9.093, 5.857], [10.045, 0.024, 9.754], [4.401, 7.62, 5.321], [2.312, 8.982, 5.899], [0.42, 6.954, 7.036], [2.766, 1.256, 12.872], [8.428, 6.353, 7.534], [4.298, 3.157, 9.664], [5.656, 6.439, 7.344], [9.86, 10.177, 12.42], [4.059, 3.789, 8.197], [2.274, 2.26, 11.731], [3.24, 2.118, 10.364], [7.244, 3.255, 9.435], [4.502, 2.638, 5.805], [7.608, 0.792, 7.737], [0.862, 3.185, 7.733], [8.03, 2.126, 8.608], [7.418, 7.568, 10.985], [1.235, 7.934, 15.923], [0.968, 5.101, 10.212], [9.959, 5.845, 7.774], [2.048, 3.235, 6.633], [8.384, 8.82, 10.732], [10.395, 0.1, 8.17], [6.914, 6.989, 9.577], [1.39, 3.783, 9.16], [3.802, 5.15, 6.001], [4.537, 9.6, 9.892], [4.998, 10.421, 12.314], [8.996, 0.065, 7.308], [10.182, 8.921, 18.726], [4.173, 4.284, 12.156], [0.916, 9.347, 7.909], [0.1, 5.139, 16.342], [5.824, 2.476, 9.894], [6.07, 8.118, 11.674], [6.688, 1.162, 6.42], [2.054, 6.099, 10.946], [2.917, 7.122, 7.517], [8.232, 6.425, 11.801], [3.428, 7.658, 22.108], [1.385, 3.646, 21.063], [3.775, 2.485, 18.624], [6.72, 0.238, 25.741], [9.836, 8.492, 16.746], [7.165, 0.022, 13.784], [8.65, 6.015, 24.101], [8.372, 0.937, 19.096], [2.137, 3.311, 16.48], [9.914, 3.974, 23.36], [3.927, 2.331, 21.566], [7.011, 10.177, 20.883], [9.226, 7.752, 20.017], [7.369, 8.718, 19.445], [5.69, 8.777, 18.248], [2.509, 8.61, 20.347], [0.201, 2.361, 22.378], [5.247, 5.815, 24.611], [9.041, 7.509, 22.037], [5.54, 2.31, 22.849], [4.108, 8.642, 16.996], [3.56, 9.406, 24.569], [2.862, 7.146, 17.061], [10.316, 5.911, 22.752], [7.586, 7.593, 23.395], [4.535, 7.979, 19.691], [6.914, 6.203, 20.056], [4.262, 6.304, 15.536], [6.632, 4.816, 25.585], [10.401, 0.084, 17.085], [0.352, 7.516, 23.865], [5.48, 9.857, 24.551], [3.74, 1.001, 19.994], [6.424, 8.477, 21.878], [7.394, 2.681, 23.652], [6.169, 6.089, 22.85], [9.011, 9.87, 21.027], [4.062, 5.186, 21.039], [1.972, 2.478, 23.486], [10.147, 5.835, 20.62], [2.724, 0.55, 23.314], [6.045, 7.885, 24.721], [6.564, 1.871, 21.03], [5.138, 6.808, 21.231], [3.422, 10.262, 21.606], [6.365, 0.27, 22.934], [4.606, 4.102, 23.588], [7.18, 9.541, 16.756], [3.493, 6.546, 25.113], [2.959, 4.156, 22.298], [2.162, 7.129, 13.603], [10.406, 0.41, 19.341], [8.528, 9.272, 24.012], [9.872, 0.806, 23.456], [6.348, 3.988, 18.736], [8.884, 2.402, 25.69], [0.706, 8.391, 21.116], [1.82, 5.641, 23.079], [4.44, 1.292, 24.138], [7.762, 2.664, 19.666], [7.419, 1.874, 15.944], [8.162, 0.93, 24.572], [9.795, 6.508, 15.833], [10.178, 9.319, 22.742], [8.286, 4.057, 24.786], [8.743, 6.852, 18.194], [0.728, 0.82, 21.19], [5.406, 0.016, 19.409], [2.443, 7.673, 23.869], [1.438, 9.605, 23.617], [7.928, 3.692, 15.011], [0.156, 4.172, 19.537], [0.375, 2.262, 18.485], [9.424, 9.316, 14.97], [6.016, 6.18, 15.48], [8.743, 4.289, 18.716], [2.247, 10.372, 19.27], [7.299, 5.529, 18.437], [5.034, 0.357, 15.358], [9.362, 2.961, 20.808], [6.598, 7.643, 14.868], [2.301, 0.912, 15.837], [0.576, 1.794, 16.371], [1.356, 5.43, 15.295], [6.318, 1.494, 12.25], [6.781, 0.251, 15.477], [5.156, 3.081, 12.63], [3.668, 3.661, 17.266], [10.284, 6.845, 13.352], [4.954, 3.485, 16.14], [2.072, 7.514, 18.767], [9.822, 3.726, 15.985], [0.653, 5.176, 17.844], [4.144, 5.812, 12.664], [7.379, 5.026, 16.474], [3.558, 5.336, 17.858], [3.028, 0.044, 14.35], [6.118, 6.776, 17.513], [9.348, 2.782, 12.079], [10.235, 1.343, 14.446]]}, "structure_after_r2SCAN": {"cell_angstrom": [10.5, 10.5, 31.0], "elements": "Si O O Si Si Si Si O O Si Si O Si O O O O O O Si O O Si O O O O Si O Si O Si O O O O O O Si O O O Si O Si O Si Si O Si O Si Si O O Si O O O O O O O Si O Si O O O O O O O O O O Hf O O O O O O Hf Hf O Hf Hf Hf Hf O Hf O O Hf Hf Hf O O O O O O Hf Hf O O O O O O O Hf O O Hf O O O O O Hf O Hf O O O O O O O Hf O Hf O Hf Hf O O O Hf O Hf Hf O O Mo O O Mo O O O O Zr O Zr Mo O Mo O O O O O O O O Zr O Zr O", "tags": "1110011111001010100011011001101010001010101110000111001010011011011101011112112112111111121112112111212211211121221112212111221212211211211122111111111111111111111111111111", "positions_angstrom": [[10.156, 10.327, 13.918], [4.399, 4.445, 10.559], [3.408, 8.197, 11.69], [3.596, 3.694, 6.649], [5.059, 10.08, 8.469], [9.361, 5.743, 12.495], [2.852, 6.74, 12.086], [8.085, 0.991, 11.269], [7.514, 2.506, 13.306], [0.787, 6.851, 14.418], [6.963, 6.134, 8.236], [6.933, 4.547, 8.527], [9.068, 10.201, 10.994], [4.485, 0.013, 5.259], [6.177, 5.02, 14.076], [4.47, 0.942, 7.773], [1.162, 9.76, 14.079], [0.477, 1.61, 7.916], [4.698, 9.013, 7.321], [1.615, 8.083, 7.108], [2.507, 3.713, 12.208], [10.372, 5.933, 9.328], [4.222, 6.594, 6.602], [10.404, 4.806, 11.541], [8.097, 3.57, 10.764], [10.227, 4.294, 7.258], [6.672, 10.283, 8.636], [4.721, 9.076, 11.39], [0.575, 2.156, 11.404], [5.058, 1.201, 6.256], [8.942, 4.473, 13.414], [3.952, 9.093, 5.857], [10.02, -0.0, 9.734], [4.401, 7.62, 5.321], [2.312, 8.982, 5.899], [0.42, 6.954, 7.036], [2.627, 1.164, 12.762], [8.428, 6.353, 7.534], [4.276, 3.127, 9.652], [5.656, 6.439, 7.344], [9.885, 10.045, 12.344], [4.059, 3.789, 8.197], [2.177, 2.208, 11.641], [3.19, 2.088, 10.3], [7.243, 3.253, 9.453], [4.502, 2.638, 5.805], [7.608, 0.792, 7.737], [0.862, 3.185, 7.733], [8.03, 2.126, 8.608], [7.336, 7.588, 10.953], [1.02, 7.87, 15.721], [0.912, 5.058, 10.216], [9.959, 5.845, 7.774], [2.048, 3.235, 6.633], [8.299, 8.835, 10.675], [10.395, 0.1, 8.17], [6.84, 7.034, 9.532], [1.39, 3.783, 9.16], [3.802, 5.15, 6.001], [4.493, 9.582, 9.856], [4.91, 10.419, 12.25], [8.996, 0.065, 7.308], [9.405, 9.073, 18.552], [4.069, 4.223, 12.14], [0.916, 9.347, 7.909], [-0.382, 5.284, 16.333], [5.807, 2.463, 9.884], [5.989, 8.103, 11.659], [6.688, 1.162, 6.42], [2.05, 6.063, 10.805], [2.917, 7.122, 7.517], [8.133, 6.41, 11.711], [2.651, 7.676, 21.908], [0.661, 3.62, 20.953], [3.422, 2.435, 18.468], [5.989, 0.237, 25.595], [9.701, 8.596, 16.583], [6.958, 0.086, 13.789], [7.918, 6.014, 23.955], [7.804, 0.979, 18.742], [1.709, 3.506, 16.63], [9.183, 3.973, 23.213], [3.207, 2.339, 21.433], [6.294, 10.144, 20.837], [8.635, 7.781, 19.889], [6.744, 8.644, 19.402], [5.2, 8.808, 18.129], [1.808, 8.685, 20.197], [-0.533, 2.354, 22.241], [4.516, 5.814, 24.464], [8.306, 7.564, 21.874], [4.81, 2.32, 22.71], [3.66, 8.877, 16.776], [2.829, 9.405, 24.423], [2.576, 7.278, 17.087], [9.588, 5.91, 22.64], [6.855, 7.592, 23.248], [3.815, 7.91, 19.382], [5.979, 6.088, 19.867], [3.76, 6.373, 15.404], [5.901, 4.815, 25.438], [10.212, 0.181, 16.927], [-0.379, 7.514, 23.718], [4.749, 9.856, 24.404], [3.145, 1.02, 19.889], [5.628, 8.471, 21.757], [6.662, 2.68, 23.505], [5.395, 6.102, 22.682], [8.304, 10.008, 20.912], [3.276, 5.184, 20.914], [1.24, 2.477, 23.339], [9.481, 5.833, 20.551], [1.993, 0.548, 23.167], [5.314, 7.884, 24.575], [5.842, 1.837, 20.865], [4.354, 6.792, 21.058], [2.774, 10.248, 21.472], [5.634, 0.269, 22.787], [3.874, 4.1, 23.441], [6.753, 9.58, 16.669], [2.762, 6.545, 24.966], [2.209, 4.139, 22.201], [1.985, 7.022, 13.386], [9.784, 0.522, 19.252], [7.797, 9.271, 23.866], [9.141, 0.805, 23.31], [5.707, 3.88, 18.485], [8.153, 2.401, 25.544], [-0.016, 8.448, 20.901], [1.089, 5.64, 22.932], [3.709, 1.291, 23.991], [7.069, 2.578, 19.465], [7.177, 1.98, 15.914], [7.431, 0.929, 24.425], [9.273, 6.646, 16.041], [9.451, 9.364, 22.602], [7.555, 4.056, 24.64], [8.092, 6.623, 18.33], [0.116, 0.758, 21.155], [4.792, -0.049, 19.32], [1.712, 7.672, 23.722], [0.707, 9.604, 23.471], [7.577, 3.785, 14.919], [-0.521, 4.199, 19.424], [-0.134, 2.333, 18.387], [9.182, 9.433, 14.869], [5.522, 6.207, 15.328], [8.073, 4.198, 18.639], [1.614, 10.473, 19.156], [6.635, 5.5, 18.321], [4.793, 0.584, 15.306], [8.715, 2.774, 20.613], [6.094, 7.679, 14.74], [2.022, 1.246, 15.752], [0.236, 1.978, 16.347], [0.83, 5.42, 15.191], [6.223, 1.474, 12.196], [6.519, 0.362, 15.46], [4.987, 2.995, 12.639], [3.317, 3.793, 17.286], [10.019, 6.903, 13.382], [4.416, 3.699, 15.95], [1.281, 7.78, 18.475], [9.392, 3.83, 15.959], [0.158, 5.221, 17.838], [4.043, 5.764, 12.615], [6.852, 5.077, 16.366], [3.175, 5.466, 17.913], [2.832, 0.209, 14.45], [5.534, 6.822, 17.33], [9.304, 2.732, 12.194], [10.004, 1.461, 14.176]]}, "run_times": ["melt and quench of 2 cells with the learned potential PET-MAD, 64 runs (172 atoms): 2,144 to 6,633 s each on 4 vCPUs (AMD EPYC, Intel Xeon).", "r²SCAN relaxation, 127 runs (172 atoms): 118 to 975 s each on 16 vCPUs (AMD EPYC, Intel Xeon).", "HSE06 single point, 4 runs (172 atoms): 532 to 841 s each on 16 vCPUs (AMD EPYC)."]}